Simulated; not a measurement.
{"formula": "Ni(OH)2", "space_group": "P-3m1", "property": "orbital make-up of the electronic states", "method": {"name": "r²SCAN+U+rVV10 (U = 2.4 eV on Ni), with Löwdin's projections of the states", "program": "our DFT code", "known_error": "In our tests on eleven compounds of Cr to Ni, VASP's U, which acts on other orbitals than our DFT code's, gave the d states 1 to 9 points more of the valence edge, in one made the lowest empty state another band's, and moved the d states' centre up by up to 0.4 eV and the anion's p down by up to 0.6 in the five where those were compared, while another choice of orbitals often changes a share by 10 to 60% of itself."}, "notes": ["Our DFT code projects the states on free atoms' orbitals, made orthogonal by Löwdin's method, and our own script averages over energy, so counts and shares are approximate.", "A shell's centre is the mean energy of the middle 80% of its filled states, over all its element's atoms, and its marks are the means around their 10% and 90% points. Its count includes its share of the bonds, so a formally empty shell has one too.", "What a shell has below the lowest energy that is counted, as in the 2s bands of N, O and F, is left out, so its count can be short.", "Energies are from the valence-band top, and states are counted down to −12 eV. A shell may have gaps between its marks, so its centre is a mean and needn't be a level. Weight in a distant band can pull a mark far out, and the centre too.", "The U lowers the filled states of the shell that it acts on and raises the empty ones, so these figures depend on its size.", "The shares of the highest filled and the lowest empty state are means over any states that are degenerate with them. Those within 0.3 eV can differ, since a flatter band nearby can outweigh that state.", "The remaining notes are on the crystal's structure and ground state.", "In our tests on oxides of divalent Mn or Ni, the gap in r²SCAN with a U was mostly too narrow, by up to 1.8 eV.", "r²SCAN+U+rVV10 can choose the wrong magnetic order, or give one to a crystal that really has none."], "caution": "Some of these results are doubtful; see the notes after them.", "structure": {"cell": {"a": 3.124, "c": 4.474}, "sites": [["Ni", "1a", 0, 0, 0], ["O", "2d", "1/3", "2/3", 0.2267], ["H", "2d", "1/3", "2/3", 0.4421]], "relaxed_in": "r²SCAN+U+rVV10 (U = 2.4 eV on Ni)", "starting_structure": "a calculated one from the Materials Project"}, "values": {"filled_shells": {"Ni 3d": {"electrons_per_atom": 8.2, "centre_eV": -2.42, "lower_mark_eV": -5.3, "upper_mark_eV": -1.0}, "O 2p": {"electrons_per_atom": 5.2, "centre_eV": -3.9, "lower_mark_eV": -7.4, "upper_mark_eV": -1.0}, "H 1s": {"electrons_per_atom": 0.3, "centre_eV": -6.67, "lower_mark_eV": -7.9, "upper_mark_eV": -3.2}}, "shares_within_0.3_eV_of_the_valence_band_top_percent": {"O 2p": 69, "Ni 3d": 30, "the rest": 1}, "shares_within_0.3_eV_of_the_conduction_band_bottom_percent": {"H 1s": 28, "O 2p": 4, "Ni 3d": 2, "the rest": 67}, "shares_of_the_highest_filled_state_percent": {"O 2p": 67, "Ni 3d": 32, "the rest": 1}, "shares_of_the_lowest_empty_state_percent": {"H 1s": 27, "O 2p": 1, "the rest": 71}}, "ground_state": {"method": "r²SCAN+U+rVV10", "program": "our DFT code", "energy_above_hull_meV_per_atom": 0, "magnetic_order": "antiferromagnetic"}, "notes_on_the_results": {"notes": ["The rest of the states lies in shells that aren't named, such as most elements' outer s, or in no orbital, as between the atoms. At the conduction-band bottom it is so large that the named shells are a poor description. Most metals' empty p shells aren't projected on, so their neighbours' counts and shares take in part of that weight."]}, "run_times": {"this_property": ["Our DFT code, r²SCAN+U+rVV10 single point with density of states (10 atoms, 243 k-points, 2,800-point k-mesh for the density of states, spin-polarised): 17 s on 16 vCPUs (AMD EPYC)."]}}